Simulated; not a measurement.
{"formula": "Mn2Co2NiRhGa2", "space_group": "P-4m2", "property": "plasma frequency and Fermi velocity", "method": {"name": "r²SCAN", "program": "The DFT code and BoltzTraP2 26.3.1", "known_error": "In our tests on 28 metals, its plasma frequencies missed the measured ones by 13% in the median and were mostly too high, most of all in the magnets Fe and FeSn, at 1.7 and 2.6 times the measured."}, "notes": ["BoltzTraP2 interpolated the bands from 205 irreducible k-points. The sums over the Fermi surface are at 300 K, without spin–orbit coupling. The plasma frequency is Drude's, unscreened. All electrons are taken to have one mean free path λ, which isn't calculated. Correlations that make electrons heavier are left out.", "These are the figures of the magnetic order that is given, and can change much with that order.", "The remaining notes are on the crystal's structure and ground state.", "r²SCAN puts the magnetic metals Cr, Fe and Co too low in energy beside many of their compounds, so one that has been made can seem unstable, most of all where that element is among its competing phases.", "r²SCAN can give a metal moments that are too large, or that the real one lacks, and can choose the wrong order."], "structure": {"cell": {"a": 4.105, "c": 5.828}, "sites": [["Mn", "2g", 0, 0.5, 0.2428], ["Co", "1a", 0, 0, 0], ["Co", "1c", 0.5, 0.5, 0.5], ["Ni", "1b", 0.5, 0.5, 0], ["Rh", "1d", 0, 0, 0.5], ["Ga", "2g", 0, 0.5, 0.7564]], "relaxed_in": "r²SCAN", "starting_structure": "a calculated one from the Open Quantum Materials Database"}, "values": {"plasma_frequency_eV": 4.21, "rms_fermi_velocity_1e5_m_per_s": 4.83, "resistivity_times_mean_free_path_1e-16_ohm_m2": 14.2, "lowest_plasma_frequency_eV": 4.2, "highest_plasma_frequency_eV": 4.21, "resistivity_times_mean_free_path_along_best_axis_1e-16_ohm_m2": 13.9, "resistivity_times_mean_free_path_along_worst_axis_1e-16_ohm_m2": 14.4, "spin_polarisation_of_current_percent": 71}, "ground_state": {"method": "r²SCAN", "program": "dft", "energy_above_hull_meV_per_atom": 25, "magnetic_order": "ferromagnetic"}, "notes_on_the_results": {"notes": ["The plasma frequency is 4.21 eV in the ab plane and 4.20 along c, with a root mean square of 4.21.", "The resistivity times λ is 14.4 × 10⁻¹⁶ Ω m² in the ab plane and 13.9 along c, with a harmonic mean of 14.2.", "The mean plasma frequency is 3.89 eV for the majority spin and 1.61 eV for the minority spin, which add in squares. In these sums the two spins have 0.25 and 0.11 states per eV and atom, with root-mean-square velocities of 5.33 and 3.39 × 10⁵ m/s. With one relaxation time, the current's spin polarisation is 71%, in favour of the majority spin."]}, "run_times": {"this_property": ["r²SCAN single point with band energies, 3 runs (8 atoms, 864 k-points, spin-polarised): from 18 s (bands at 84 k-points) to 24 s (bands at 320 k-points) on 16 vCPUs (AMD EPYC), summing to 66 s.", "BoltzTraP2, band interpolation and Boltzmann transport, 2 runs (8 atoms, 11 bands): 14 s (205 irreducible k-points) and 22 s (84 irreducible k-points) on 4 vCPUs (Intel Xeon).", "Together these used 20 vCPU-minutes."]}}